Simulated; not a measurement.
{"material": "amorphous SiO₂/largely crystalline HfO₂ with an oxide layer of 50% Ca and 50% Sc", "family": "dipole layers between amorphous silica and largely crystalline hafnia", "design": {"dopant": "Sc", "codopant": "Ca", "share": 50}, "added_cations_1e14_per_cm2": {"Ca": 3.63, "Sc": 3.63}, "method": "Learned potentials made this structure. NEP89 quenched the two films, and PET-MAD relaxed them, and then, with every mass set to 25 u, melted the middle of the stack at 5000 K, held it at 3200 K for 4.5 ps, cooled it to 1400 K in 9 ps and then to 100 K, and relaxed it. r²SCAN at 500 eV (PAW, Γ point, dipole correction) then relaxed it for up to 12 steps, towards 0.12 eV/Å. Atoms tagged 0 stayed where the potentials put them, and those tagged 2 moved as one body. The undoped stacks' and crystalline oxides' values were calculated beforehand in the DFT code, with the same PAW files. A threshold shift is the vacuum step of a blank, which is the same stack with a layer of HfO₂, less this stack's.", "check_against_measurements": "This method missed its check: for six elements, differences between mean shifts were 0.32 V off, where 0.25 was allowed and predicting no change gives 0.44. That supports a large change's direction, and not its size. The other quantities are unchecked. No measured shift was compared for Ca. Measured with Sc alone, in other stacks: −0.05 V for a whole film of its oxide, with fixed charge taken out (Adachi et al., ECS Transactions 11(4), 157, 2007).", "limits": "There is no silicon channel, gate metal or fixed charge, and the layer was put at the interface by hand. The potentials have no explicit long-range electrostatics. PET-MAD's energies favour large dipoles more than r²SCAN's do, so it probably exaggerates differences between layers. The slab's free faces can set its gap. The melt's height is fixed by an assumed volume for each oxide, which the added thickness mostly repeats.", "note": "This is one small glass. Its step scatters from glass to glass by 0.6 to 1.2 V, depending on the layer, so only the mean of many is a prediction. A state's shares are as the DFT code divides it among the atoms, and another division would give other shares.", "zero_of_the_shifts": "The blank only adds HfO₂ to HfO₂, which should shift nothing, yet its vacuum step lies 0.26 ± 0.05 V from that of the stack with no layer, for an unknown cause. So the zero of these shifts is unsure by about that much, and those from the blank were mostly more negative than the measured ones.", "threshold_shift_of_all_cells_V": {"mean": -0.496, "standard_error": 0.076, "cells": 128, "mean_from_the_stack_with_no_layer": -0.231}, "r2SCAN": {"vacuum_step_hafnia_less_silica_eV": -0.585, "slab_gap_eV": 3.826, "highest_filled_state_shares": {"O": 0.94, "Si": 0.0, "Hf": 0.06, "Sc": 0.0, "Ca": 0.0}, "lowest_empty_state_shares": {"O": 0.39, "Si": 0.0, "Hf": 0.28, "Sc": 0.32, "Ca": 0.02}, "threshold_shift_V": -1.09, "largest_force_left_eV_per_angstrom": 0.068, "dopants": {"Ca": {"effective_coordination_number": 4.71, "oxygen_bond_angstrom": 2.352, "share_of_its_oxygens_on_Si": 0.56, "share_of_its_oxygens_on_Hf": 0.72}, "Sc": {"effective_coordination_number": 5.81, "oxygen_bond_angstrom": 2.147, "share_of_its_oxygens_on_Si": 0.23, "share_of_its_oxygens_on_Hf": 0.86}}, "Si_O_Si_bridges": 41, "oxygens_on_one_Si": 14, "O_O_bonds": 0}, "structure_from_the_learned_potentials": {"cell_angstrom": [10.5, 10.5, 29.0], "elements": "O O O Si O O O Si Si Si O O O O Si O O O O O O O O O O Si Si O O O Si Si O Si O O Si O O O Si Si Si O Si O O Si O O O O O O O O Si O Si O O Si Si O Si O Si Si O Si O O O Hf O O Hf O O Hf O O O Hf O O Hf Hf Hf O O Hf Hf O O O Hf Hf O O O O O O O Hf O Hf Hf Hf O O O O O O O Hf O O Hf O O Hf O Hf O O O Hf Hf O Hf O O O O O O O O Hf Hf O Sc Ca Ca O Sc O O O O Ca O Sc Sc O Ca O O O", "tags": "100111011010110110000010100110101110001000001010011100100010110000110111221221111112122221112211212222122111121212221111221121111111212112222121111111111111111111", "positions_angstrom": [[9.581, 0.809, 13.565], [8.244, 7.063, 5.283], [1.873, 1.411, 7.102], [1.456, 7.896, 14.163], [8.536, 8.064, 11.112], [2.473, 6.46, 10.26], [1.326, 9.439, 7.371], [7.648, 6.668, 10.897], [10.182, 2.837, 9.747], [7.905, 9.722, 8.578], [0.266, 6.842, 14.432], [9.821, 8.393, 6.561], [2.031, 4.872, 15.482], [2.74, 3.124, 12.974], [4.308, 3.884, 6.491], [4.619, 9.739, 13.828], [5.899, 2.994, 10.168], [9.495, 9.501, 8.908], [7.973, 9.884, 5.367], [5.726, 4.216, 5.768], [7.394, 2.097, 5.635], [3.8, 10.243, 7.596], [10.379, 3.286, 13.502], [7.485, 3.846, 7.684], [7.497, 6.058, 9.406], [7.238, 3.66, 6.072], [0.405, 1.994, 6.851], [1.146, 3.37, 10.056], [8.228, 5.514, 11.815], [1.698, 5.361, 7.838], [6.223, 9.693, 13.978], [2.68, 9.256, 8.219], [3.497, 3.835, 10.621], [3.277, 0.788, 10.347], [9.746, 1.958, 11.075], [7.784, 0.582, 7.697], [1.443, 4.853, 6.307], [3.001, 4.612, 5.797], [4.789, 6.036, 14.745], [8.394, 4.509, 5.293], [8.338, 4.94, 8.542], [3.43, 1.327, 7.492], [1.965, 6.646, 8.777], [0.536, 7.417, 8.834], [7.189, 8.998, 11.281], [4.382, 4.26, 8.095], [9.202, 4.118, 9.604], [0.031, 8.687, 7.964], [7.431, 8.528, 7.54], [2.608, 9.941, 9.719], [2.07, 7.511, 12.666], [6.897, 10.114, 12.442], [0.649, 3.451, 6.214], [0.347, 5.81, 5.504], [7.025, 9.865, 9.914], [4.195, 2.248, 6.404], [9.213, 5.822, 5.819], [9.158, 5.789, 7.446], [7.713, 4.482, 12.967], [9.852, 1.128, 5.971], [6.746, 0.242, 15.091], [2.106, 3.378, 11.437], [8.248, 0.815, 6.144], [3.086, 7.684, 8.158], [8.273, 8.459, 6.124], [10.147, 2.132, 8.247], [2.337, 6.119, 11.826], [4.533, 3.425, 9.495], [3.798, 1.894, 8.964], [9.524, 2.162, 12.721], [2.186, 1.552, 11.222], [3.777, 5.7, 12.371], [9.175, 0.988, 21.441], [5.252, 9.824, 22.142], [1.071, 10.164, 16.782], [3.978, 2.682, 23.34], [5.451, 6.145, 21.83], [9.523, 7.793, 20.923], [9.622, 2.148, 18.892], [2.52, 4.546, 19.697], [7.714, 3.931, 18.61], [8.845, 8.985, 15.919], [6.646, 8.171, 14.181], [2.871, 7.707, 23.086], [6.13, 4.489, 12.811], [1.083, 4.358, 21.647], [5.345, 2.612, 21.799], [7.805, 0.945, 22.978], [0.414, 6.354, 21.629], [4.506, 2.281, 17.561], [8.892, 0.992, 16.51], [7.39, 10.012, 16.985], [2.631, 4.361, 22.949], [3.432, 9.662, 23.535], [8.95, 3.672, 21.152], [7.119, 6.968, 20.72], [0.013, 2.556, 21.906], [0.936, 1.099, 18.436], [6.05, 8.093, 22.631], [6.9, 5.932, 23.327], [3.837, 4.265, 21.304], [6.366, 4.33, 21.422], [2.951, 0.24, 18.428], [8.765, 9.466, 22.94], [1.177, 8.302, 22.177], [0.086, 4.883, 14.766], [1.804, 2.71, 19.482], [4.97, 0.727, 18.945], [5.766, 3.911, 17.913], [8.026, 7.566, 22.501], [5.289, 9.422, 19.92], [9.174, 2.615, 23.459], [3.249, 1.024, 15.609], [1.5, 2.691, 23.512], [1.602, 6.116, 23.39], [1.155, 0.699, 21.971], [7.126, 8.092, 17.888], [5.341, 7.649, 18.876], [6.871, 2.981, 16.451], [3.258, 4.644, 17.843], [10.262, 9.795, 21.378], [3.905, 7.735, 21.428], [0.095, 10.137, 19.507], [3.077, 9.764, 16.651], [6.189, 0.002, 23.717], [4.361, 4.192, 13.648], [4.363, 3.659, 15.564], [7.109, 0.742, 18.585], [0.746, 2.393, 16.804], [3.642, 6.108, 16.324], [8.941, 2.954, 17.15], [5.216, 10.231, 17.104], [7.937, 4.258, 22.825], [5.632, 5.824, 17.216], [6.468, 0.884, 21.413], [1.133, 5.98, 19.763], [9.685, 4.69, 16.511], [6.699, 2.697, 23.308], [9.33, 5.991, 22.837], [3.855, 0.886, 21.464], [4.056, 5.973, 23.348], [10.095, 10.334, 15.317], [2.73, 1.081, 23.11], [5.615, 2.595, 19.707], [5.306, 1.751, 15.662], [8.584, 6.678, 19.121], [3.07, 0.82, 13.35], [1.342, 4.879, 11.987], [6.114, 1.862, 11.856], [4.861, 5.95, 19.735], [5.169, 2.137, 13.544], [2.649, 7.812, 15.318], [4.603, 0.624, 11.188], [4.63, 7.558, 13.157], [8.379, 5.021, 14.31], [2.658, 3.051, 16.534], [7.888, 2.248, 19.873], [6.257, 7.593, 11.302], [7.162, 6.568, 15.575], [7.985, 2.847, 12.648], [3.83, 7.857, 17.536], [1.079, 9.461, 14.124]]}, "structure_after_r2SCAN": {"cell_angstrom": [10.5, 10.5, 29.0], "elements": "O O O Si O O O Si Si Si O O O O Si O O O O O O O O O O Si Si O O O Si Si O Si O O Si O O O Si Si Si O Si O O Si O O O O O O O O Si O Si O O Si Si O Si O Si Si O Si O O O Hf O O Hf O O Hf O O O Hf O O Hf Hf Hf O O Hf Hf O O O Hf Hf O O O O O O O Hf O Hf Hf Hf O O O O O O O Hf O O Hf O O Hf O Hf O O O Hf Hf O Hf O O O O O O O O Hf Hf O Sc Ca Ca O Sc O O O O Ca O Sc Sc O Ca O O O", "tags": "100111011010110110000010100110101110001000001010011100100010110000110111221221111112122221112211212222122111121212221111221121111111212112222121111111111111111111", "positions_angstrom": [[9.56, 0.787, 13.54], [8.244, 7.063, 5.283], [1.873, 1.411, 7.102], [1.261, 7.725, 14.118], [8.459, 7.981, 11.116], [2.488, 6.398, 10.247], [1.326, 9.439, 7.371], [7.549, 6.609, 10.902], [10.242, 2.865, 9.72], [7.905, 9.722, 8.578], [0.087, 6.676, 14.473], [9.821, 8.393, 6.561], [1.772, 4.716, 15.623], [2.569, 3.028, 12.947], [4.308, 3.884, 6.491], [4.463, 9.648, 13.657], [5.956, 2.974, 10.081], [9.495, 9.501, 8.908], [7.973, 9.884, 5.367], [5.726, 4.216, 5.768], [7.394, 2.097, 5.635], [3.8, 10.243, 7.596], [10.264, 3.297, 13.585], [7.485, 3.846, 7.684], [7.456, 6.012, 9.402], [7.238, 3.66, 6.072], [0.405, 1.994, 6.851], [1.274, 3.267, 9.868], [8.042, 5.445, 11.858], [1.698, 5.361, 7.838], [6.052, 9.579, 13.911], [2.68, 9.256, 8.219], [3.576, 3.741, 10.684], [3.314, 0.759, 10.32], [9.856, 2.054, 11.105], [7.784, 0.582, 7.697], [1.443, 4.853, 6.307], [3.001, 4.612, 5.797], [4.723, 5.796, 14.759], [8.394, 4.509, 5.293], [8.338, 4.94, 8.542], [3.43, 1.327, 7.492], [1.965, 6.646, 8.777], [0.536, 7.417, 8.834], [7.115, 8.928, 11.263], [4.382, 4.26, 8.095], [9.271, 4.157, 9.584], [0.031, 8.687, 7.964], [7.431, 8.528, 7.54], [2.629, 9.908, 9.722], [1.791, 7.358, 12.592], [6.848, 9.984, 12.462], [0.649, 3.451, 6.214], [0.347, 5.81, 5.504], [7.016, 9.821, 9.908], [4.195, 2.248, 6.404], [9.213, 5.822, 5.819], [9.158, 5.789, 7.446], [7.548, 4.362, 12.963], [9.852, 1.128, 5.971], [6.551, 0.105, 15.052], [2.096, 3.281, 11.349], [8.248, 0.815, 6.144], [3.086, 7.684, 8.158], [8.273, 8.459, 6.124], [10.147, 2.132, 8.247], [2.187, 5.992, 11.783], [4.563, 3.402, 9.482], [3.798, 1.894, 8.964], [9.51, 2.16, 12.73], [2.185, 1.488, 11.17], [3.566, 5.576, 12.474], [8.854, 0.577, 21.375], [4.93, 9.414, 22.076], [0.858, 9.855, 16.756], [3.656, 2.271, 23.273], [5.13, 5.734, 21.763], [9.18, 7.367, 20.85], [9.443, 1.872, 18.892], [2.402, 4.345, 19.582], [7.469, 3.606, 18.642], [8.68, 8.82, 15.779], [6.394, 8.056, 14.247], [2.55, 7.297, 23.02], [5.973, 4.18, 12.696], [0.762, 3.947, 21.58], [5.024, 2.201, 21.733], [7.484, 0.534, 22.911], [0.092, 5.944, 21.563], [4.3, 1.972, 17.513], [8.663, 0.726, 16.556], [7.193, 9.723, 16.894], [2.31, 3.95, 22.882], [3.111, 9.252, 23.468], [8.644, 3.283, 21.109], [6.728, 6.588, 20.553], [-0.309, 2.145, 21.84], [0.686, 0.756, 18.322], [5.729, 7.683, 22.565], [6.578, 5.522, 23.26], [3.516, 3.854, 21.237], [6.044, 3.92, 21.356], [2.733, -0.088, 18.372], [8.444, 9.056, 22.873], [0.855, 7.892, 22.11], [-0.133, 4.766, 14.947], [1.755, 2.522, 18.943], [4.744, 0.354, 18.873], [5.515, 3.603, 17.919], [7.705, 7.156, 22.434], [5.032, 9.037, 19.836], [8.852, 2.204, 23.393], [3.022, 0.759, 15.591], [1.179, 2.28, 23.445], [1.28, 5.706, 23.324], [0.834, 0.288, 21.905], [6.941, 7.792, 17.788], [5.181, 7.232, 18.854], [6.65, 2.716, 16.455], [3.192, 4.4, 17.77], [9.941, 9.384, 21.312], [3.583, 7.324, 21.362], [-0.144, 9.83, 19.47], [2.891, 9.478, 16.592], [5.867, -0.409, 23.651], [4.202, 4.0, 13.66], [4.068, 3.446, 15.566], [6.893, 0.373, 18.553], [0.422, 2.035, 16.61], [3.486, 5.841, 16.29], [8.699, 2.702, 17.161], [4.998, 9.935, 17.004], [7.616, 3.848, 22.758], [5.516, 5.558, 17.286], [6.147, 0.473, 21.346], [0.922, 5.659, 19.725], [9.393, 4.536, 16.669], [6.377, 2.287, 23.241], [9.008, 5.58, 22.77], [3.533, 0.475, 21.397], [3.735, 5.562, 23.282], [9.935, 10.219, 15.291], [2.409, 0.671, 23.044], [5.376, 2.205, 19.655], [5.068, 1.526, 15.628], [8.313, 6.159, 18.981], [2.846, 0.698, 13.344], [1.227, 4.721, 11.787], [6.024, 1.958, 11.875], [4.431, 5.535, 19.68], [4.968, 1.987, 13.55], [2.541, 7.598, 15.181], [4.66, 0.623, 11.112], [4.417, 7.422, 13.26], [8.116, 4.871, 14.359], [2.403, 2.768, 16.678], [7.627, 1.844, 19.822], [6.162, 7.536, 11.268], [6.957, 6.427, 15.624], [7.946, 2.765, 12.606], [3.665, 7.544, 17.487], [0.904, 9.292, 14.107]]}, "run_times": ["melt and quench of 2 cells with the learned potential PET-MAD, 64 runs (162 atoms): 2,606 to 8,072 s each on 4 vCPUs (AMD EPYC, Intel Xeon).", "r²SCAN relaxation, 128 runs (162 atoms): 84 to 991 s each on 16 vCPUs (AMD EPYC, Intel Xeon).", "HSE06 single point, 4 runs (162 atoms): 425 to 813 s each on 16 vCPUs (AMD EPYC, Intel Xeon)."]}